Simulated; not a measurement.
{"formula": "Sc5CoRh2", "space_group": "Pbam", "property": "a calculation that gave no result", "of": {"calculation": "a calculation of field gradients", "settings": {"element": "Sc", "spin_orbit": false}}, "method": {"name": "a calculation of field gradients, for the crystal as relaxed in r²SCAN", "program": "dft"}, "notes": ["The remaining notes are on the crystal's structure and ground state.", "r²SCAN puts the magnetic metals Cr, Fe and Co too low in energy beside many of their compounds, so one that has been made can seem unstable, most of all where that element is among its competing phases.", "r²SCAN can give a metal moments that are too large, or that the real one lacks, and can choose the wrong order."], "caution": "The crystal's structure or ground state is in some doubt; see the notes after the results.", "structure": {"cell": {"a": 5.786, "b": 11.095, "c": 4.493}, "sites": [["Sc", "2a", 0, 0, 0], ["Sc", "4g", 0.1518, 0.2833, 0], ["Sc", "4h", 0.1678, 0.612, 0.5], ["Co", "2c", 0, 0.5, 0], ["Rh", "4h", 0.1644, 0.8798, 0.5]], "relaxed_in": "r²SCAN", "starting_structure": "a calculated one from the Alexandria database"}, "ground_state": {"method": "r²SCAN", "program": "dft", "energy_above_hull_meV_per_atom": 38, "magnetic_order": "antiferromagnetic", "kind_of_order_is_decided_in_this_method": false}, "notes_on_the_results": {"notes": ["The electrons settled in another state when they were calculated again.", "The remaining notes are on the crystal's structure and ground state.", "The magnetic order is undecided, since the lowest states are too close to rank with confidence."]}, "run_times": {"this_calculation": ["r²SCAN single point with electric field gradients, 5 runs (32 atoms, spin-polarised): from 2.1 min (96 k-points) to 6.8 min (192 k-points) on 16 vCPUs, summing to 18 min."]}}